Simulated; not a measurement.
{"formula": "Ca2Pt2ZnAl", "space_group": "Ibam", "property": "Bader charges", "method": {"name": "r²SCAN, with Bader's analysis of the density", "program": "our DFT code", "known_error": "In our tests on over 100 crystals, our DFT code's and VASP's mean charges of an element differed by 0.01 e in the median, and by about 0.3 e at most, in perchlorates, where our DFT code's match a calculation with all the electrons."}, "notes": ["A Bader charge is not an oxidation state: in a salt it's usually smaller, and in an alloy it also counts how the atoms share the space.", "Our own script averages the atoms' charges, and gives any maximum of the density on a bond between two like atoms of a non-metal or metalloid to those atoms.", "Electrons between the atoms, as in an electride, count as an atom's unless the density has a maximum there.", "The values leave out spin–orbit coupling."], "structure": {"cell": {"a": 5.958, "b": 13.931, "c": 5.998}, "sites": [["Ca", "8j", 0.2424, 0.174, 0], ["Pt", "8j", 0.2371, 0.3979, 0], ["Zn", "4a", 0, 0, 0.25], ["Al", "4b", 0.5, 0, 0.25]], "relaxed_in": "r²SCAN", "starting_structure": "a calculated one from the Alexandria database"}, "values": {"mean_charges_e": {"Ca": 1.39, "Pt": -2.44, "Zn": 0.26, "Al": 1.85}, "mean_basin_volumes_Å3": {"Ca": 14.6, "Pt": 36.7, "Zn": 14.5, "Al": 7.3}}, "ground_state": {"method": "r²SCAN", "program": "our DFT code", "energy_above_hull_meV_per_atom": 29, "magnetic_order": "none"}, "run_times": {"this_property": ["Our DFT code, r²SCAN single point with Bader charges (12 atoms, 432 k-points): 13 s on 16 vCPUs (AMD EPYC)."]}}